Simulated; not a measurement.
{"formula": "TiPd8Al2", "space_group": "C2/m", "property": "optical response and colour of a metal", "method": {"name": "r²SCAN", "program": "dft", "known_error": "In our tests on 21 metals, its reflectance near 633 nm missed the measured one by 4 percentage points in the median, but by 19 to 28 in copper, TiN and AuAl₂, and in an earlier test by 38 in VN."}, "notes": ["The spectrum is that of independent particles, without local fields or spin–orbit coupling. The free electrons' damping isn't calculated, but taken as 0.1 eV. The transitions between bands are smeared by 0.1 eV, and their lifetimes, which would smooth peaks and dips, are left out.", "A reflectance is a flat surface's at normal incidence, and the colour is that of its mirror reflection in daylight. They and ε are means over polarisations. The film is free-standing and has that mean ε, and the sunlight is AM1.5G. The sphere is far smaller than the wavelength, and a value for a range is a mean over photon energy.", "The lowest plasmon is taken as the first energy at which ε₁ rises through zero with an ε₂ under 2, or under 5 if that zero is sharp."], "structure": {"cell": {"a": 13.556, "b": 4.063, "c": 6.259, "beta": 110.58}, "sites": [["Ti", "2a", 0, 0, 0], ["Pd", "4i", 0.1071, 0, 0.4614], ["Pd", "4i", 0.1768, 0, 0.9304], ["Pd", "4i", 0.3486, 0, 0.791], ["Pd", "4i", 0.4606, 0, 0.269], ["Al", "4i", 0.2841, 0, 0.346]], "relaxed_in": "r²SCAN", "starting_structure": "a calculated one from the Alexandria database"}, "values": {"unscreened_plasma_energy_of_free_electrons_eV": 3.54, "least_unscreened_plasma_energy_over_polarisations_eV": 3.2, "polarisation_of_plasmon_and_onset": "in the direction in which the crystal conducts best", "lowest_plasmon_eV": null, "interband_onset_eV": null, "reflectance_percent": {"450 nm": 63, "550 nm": 66, "633 nm": 65, "650 nm": 64}, "permittivity_at_633_nm": {"ε1": -5.7, "ε2": 34}, "interband_ε2": {"0.5 eV": 84, "0.75 eV": 54, "1 eV": 38, "1.25 eV": 30, "1.5 eV": 34, "2 eV": 33, "3 eV": 13, "5 eV": 5.6}, "plasmonic_quality_−ε1/ε2_at_633_nm": 0.17, "colour_CIELAB": {"L*": 85, "a*": -1, "b*": 2, "C*": 3}, "sunlight_absorbed_by_an_opaque_piece_percent": 36, "daylight_through_a_10_nm_film_percent": 15, "width_of_hyperbolic_range_eV": 0.0, "absorption_of_a_small_sphere_in_water_um2_per_um3": {"400 to 700 nm": 13, "700 to 1350 nm": 4.1}, "mean_interband_ε2_from_800_to_2500_nm": 44}, "ground_state": {"method": "r²SCAN", "program": "dft", "energy_above_hull_meV_per_atom": 62, "magnetic_order": "none"}, "notes_on_the_results": {"notes": ["The free electrons' plasma energy is 3.54 eV (3.8 at 51° from c, 3.6 along b and 3.2 at 31° from a). The plasmon is given for light polarised in the direction in which the crystal conducts best. That polarisation's ε₁ first rises through zero at 1.19 eV, but with an ε₂ of 37 that is too damped to count as a plasmon. That polarisation has no plasmon up to 24 eV.", "For light polarised in the direction in which the crystal conducts best, the ε₂ of the transitions between bands is already over 1 at 0.3 eV, the lowest energy that is looked at, so no onset is given.", "The absorption of a small sphere of it in water has no strong, clear peak between 0.5 and 5 eV, but rises to 85 μm² per μm³ by 5 eV. The sphere's plasmon needs ε₁ near −3.5 and a small ε₂.", "From 1.47 eV to 1.91 eV, ε₁ is negative for one polarisation and positive for another, and that is the widest of several such stretches. But to count as hyperbolic it has to be larger in size than ε₂ in both, and no such range is 0.05 eV wide. Within that stretch it comes nearest at 1.83 eV, where ε is −4.4 + 32i at 46° from a and 5.8 + 39i at 26° from c."]}, "run_times": {"this_property": ["r²SCAN single point with independent-particle optics (11 atoms, 432 k-points, 178 bands, k·p interpolation between the k-points): 94 s on 16 vCPUs (Intel Xeon)."]}}